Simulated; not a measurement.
{"material": "amorphous SiO₂/largely crystalline HfO₂ with an oxide layer of 75% Ta and 25% Sc", "family": "dipole layers between amorphous silica and largely crystalline hafnia", "design": {"dopant": "Sc", "codopant": "Ta", "share": 75}, "added_cations_1e14_per_cm2": {"Sc": 1.81, "Ta": 5.44}, "method": "Learned potentials made this structure. NEP89 quenched the two films, and PET-MAD relaxed them, and then, with every mass set to 25 u, melted the middle of the stack at 5000 K, held it at 3200 K for 4.5 ps, cooled it to 1400 K in 9 ps and then to 100 K, and relaxed it. r²SCAN at 500 eV (PAW, Γ point, dipole correction) then relaxed it for up to 12 steps, towards 0.12 eV/Å. Atoms tagged 0 stayed where the potentials put them, and those tagged 2 moved as one body. The undoped stacks' and crystalline oxides' values were calculated beforehand in the DFT code, with the same PAW files. A threshold shift is the vacuum step of a blank, which is the same stack with a layer of HfO₂, less this stack's.", "check_against_measurements": "This method missed its check: for six elements, differences between mean shifts were 0.32 V off, where 0.25 was allowed and predicting no change gives 0.44. That supports a large change's direction, and not its size. The other quantities are unchecked. Measured with Sc alone, in other stacks: −0.05 V for a whole film of its oxide, with fixed charge taken out (Adachi et al., ECS Transactions 11(4), 157, 2007).", "limits": "There is no silicon channel, gate metal or fixed charge, and the layer was put at the interface by hand. The potentials have no explicit long-range electrostatics. PET-MAD's energies favour large dipoles more than r²SCAN's do, so it probably exaggerates differences between layers. The slab's free faces can set its gap. The melt's height is fixed by an assumed volume for each oxide, which the added thickness mostly repeats.", "note": "This is one small glass. Its step scatters from glass to glass by 0.6 to 1.2 V, depending on the layer, so only the mean of many is a prediction. A state's shares are as the DFT code divides it among the atoms, and another division would give other shares.", "zero_of_the_shifts": "The blank only adds HfO₂ to HfO₂, which should shift nothing, yet its vacuum step lies 0.26 ± 0.05 V from that of the stack with no layer, for an unknown cause. So the zero of these shifts is unsure by about that much, and those from the blank were mostly more negative than the measured ones. This layer's mean shift is negative from the blank and positive from the stack with no layer, so the calculation doesn't show which way it moves a threshold.", "threshold_shift_of_all_cells_V": {"mean": -0.075, "standard_error": 0.071, "cells": 124, "mean_from_the_stack_with_no_layer": 0.193}, "r2SCAN": {"vacuum_step_hafnia_less_silica_eV": -0.716, "slab_gap_eV": 3.772, "highest_filled_state_shares": {"Si": 0.0, "O": 0.95, "Hf": 0.04, "Ta": 0.0, "Sc": 0.0}, "lowest_empty_state_shares": {"Si": 0.01, "O": 0.33, "Hf": 0.05, "Ta": 0.62, "Sc": 0.0}, "threshold_shift_V": -1.202, "largest_force_left_eV_per_angstrom": 0.164, "dopants": {"Sc": {"effective_coordination_number": 5.56, "oxygen_bond_angstrom": 2.133, "share_of_its_oxygens_on_Si": 0.0, "share_of_its_oxygens_on_Hf": 0.83}, "Ta": {"effective_coordination_number": 5.14, "oxygen_bond_angstrom": 1.946, "share_of_its_oxygens_on_Si": 0.11, "share_of_its_oxygens_on_Hf": 0.74}}, "Si_O_Si_bridges": 45, "oxygens_on_one_Si": 6, "O_O_bonds": 0}, "structure_from_the_learned_potentials": {"cell_angstrom": [10.5, 10.5, 29.0], "elements": "Si Si O O Si O Si O O O O O Si O O O Si O O O O Si O O Si O O O O O Si O O O O O O Si O O Si O O O Si O O O O O O Si O Si O O O Si O Si Si O Si Si Si Si Si O Si O Si O O O O Hf O Hf O O Hf O O Hf Hf Hf O Hf Hf O Hf O O O O O O O O Hf Hf O O O Hf Hf O Hf O O O O O Hf O O Hf Hf O O O Hf O O O O O Hf O O O Hf Hf O O O O Hf Hf Hf O O O O O O Ta O Ta Ta O Sc O Ta O Ta O Sc O O O O O Ta O O O O O O", "tags": "11101100101010010100111100111001100011101110011100100000011110100000011022212222111112112111122221212221221222112112221111211121112221221121212111111111111111111111111111", "positions_angstrom": [[9.892, 7.245, 11.326], [0.032, 4.143, 11.635], [9.66, 7.594, 9.765], [8.092, 8.083, 7.544], [0.103, 2.443, 8.864], [8.518, 7.749, 12.056], [3.524, 4.917, 7.569], [3.116, 3.634, 6.625], [1.96, 9.44, 10.377], [4.098, 6.416, 5.078], [5.55, 1.377, 12.005], [0.769, 2.7, 5.648], [1.91, 8.92, 11.921], [2.774, 8.664, 6.047], [2.64, 6.227, 7.21], [7.696, 1.663, 9.493], [5.498, 5.743, 5.71], [0.212, 3.427, 10.187], [1.29, 6.825, 5.122], [4.812, 10.078, 5.641], [4.383, 8.696, 9.972], [4.442, 4.794, 10.295], [10.246, 5.692, 11.453], [3.539, 0.819, 10.486], [6.309, 0.128, 5.836], [5.06, 5.32, 7.216], [5.943, 8.487, 11.98], [4.45, 6.197, 11.13], [3.305, 4.717, 9.148], [6.863, 2.955, 7.279], [2.055, 2.389, 6.604], [5.273, 2.019, 9.196], [3.187, 2.346, 14.322], [10.346, 6.828, 7.463], [1.585, 2.335, 8.163], [8.13, 5.674, 8.557], [1.293, 4.032, 12.716], [8.68, 0.694, 10.324], [8.962, 1.011, 11.895], [6.619, 6.899, 5.654], [9.238, 1.983, 13.153], [9.305, 3.489, 12.492], [6.88, 7.322, 9.978], [3.594, 10.123, 8.077], [2.75, 7.057, 5.816], [7.57, 5.22, 11.345], [5.865, 4.78, 9.541], [7.936, 9.738, 10.405], [6.418, 1.572, 5.076], [9.166, 7.465, 5.222], [10.072, 0.998, 9.473], [3.431, 10.082, 6.47], [10.021, 4.987, 5.711], [7.791, 7.989, 5.936], [2.642, 0.963, 6.106], [6.151, 4.342, 5.102], [6.517, 0.387, 7.421], [4.578, 7.817, 11.321], [0.616, 7.99, 12.014], [3.363, 9.932, 9.667], [4.724, 1.908, 10.733], [9.66, 3.036, 7.632], [7.138, 5.693, 9.873], [9.029, 7.041, 8.383], [10.364, 6.546, 5.852], [6.956, 3.012, 5.646], [6.589, 1.735, 8.306], [8.534, 3.008, 5.249], [9.867, 3.431, 6.057], [5.972, 3.59, 13.721], [7.339, 8.402, 11.117], [7.341, 9.453, 5.383], [5.979, 7.401, 23.917], [8.371, 9.15, 21.91], [3.171, 0.4, 23.865], [5.615, 3.885, 18.572], [5.65, 2.151, 22.106], [9.788, 0.397, 22.396], [5.978, 0.401, 23.918], [3.122, 9.152, 21.908], [7.493, 2.755, 16.111], [9.671, 9.043, 18.353], [7.043, 2.181, 18.071], [2.917, 2.076, 19.671], [7.064, 5.111, 13.3], [7.122, 9.15, 23.495], [9.173, 6.355, 18.18], [8.3, 2.11, 19.76], [4.537, 7.401, 22.391], [1.784, 0.321, 19.538], [3.004, 9.138, 19.723], [0.253, 1.725, 13.79], [9.035, 4.1, 17.168], [5.65, 5.65, 22.105], [3.121, 2.152, 21.908], [0.729, 0.397, 23.921], [3.121, 5.654, 21.909], [7.15, 9.4, 14.995], [8.419, 3.901, 23.87], [8.208, 5.628, 19.864], [1.874, 5.648, 23.496], [5.978, 3.902, 23.919], [0.399, 9.149, 22.108], [4.496, 9.134, 18.301], [7.124, 5.65, 23.496], [1.874, 2.148, 23.496], [7.015, 3.825, 20.056], [7.123, 2.149, 23.496], [0.729, 3.898, 23.924], [3.17, 3.9, 23.864], [4.235, 7.375, 20.23], [1.72, 7.336, 20.111], [8.371, 2.152, 21.911], [5.522, 7.35, 18.534], [6.369, 4.307, 16.547], [3.171, 7.401, 23.867], [9.786, 7.398, 22.396], [4.538, 3.901, 22.392], [9.474, 0.404, 20.328], [4.506, 10.295, 14.341], [5.955, 1.583, 15.739], [2.846, 5.548, 19.771], [0.399, 5.648, 22.109], [4.28, 5.631, 18.332], [6.833, 5.642, 18.41], [9.609, 7.372, 20.319], [0.398, 2.149, 22.111], [5.146, 1.818, 13.963], [9.615, 0.002, 16.279], [7.015, 7.602, 19.885], [0.73, 7.398, 23.921], [1.875, 9.147, 23.495], [9.787, 3.898, 22.397], [6.977, 0.472, 20.01], [8.42, 7.401, 23.87], [8.42, 0.399, 23.868], [4.225, 0.373, 20.232], [8.201, 9.324, 19.813], [4.538, 0.402, 22.393], [0.635, 0.239, 17.753], [5.649, 9.151, 22.105], [4.214, 3.918, 20.249], [8.371, 5.652, 21.911], [9.584, 3.996, 19.96], [4.237, 3.434, 11.159], [9.812, 1.951, 18.31], [0.357, 3.629, 18.098], [4.422, 2.187, 18.338], [2.828, 9.718, 14.823], [7.958, 5.831, 16.644], [1.788, 9.899, 13.215], [5.561, 8.135, 14.855], [8.242, 1.993, 14.369], [1.472, 3.022, 14.331], [8.245, 5.048, 14.913], [0.344, 7.398, 18.755], [1.12, 5.66, 18.248], [5.611, 0.478, 18.546], [1.581, 8.745, 18.085], [3.469, 8.099, 15.329], [0.928, 3.73, 15.943], [1.945, 0.125, 16.191], [8.942, 7.436, 16.003], [8.303, 9.185, 16.39], [1.643, 2.213, 17.871], [6.389, 7.245, 16.582], [7.163, 9.563, 17.908], [5.952, 6.568, 13.813], [3.318, 8.165, 12.283], [1.697, 3.794, 19.702]]}, "structure_after_r2SCAN": {"cell_angstrom": [10.5, 10.5, 29.0], "elements": "Si Si O O Si O Si O O O O O Si O O O Si O O O O Si O O Si O O O O O Si O O O O O O Si O O Si O O O Si O O O O O O Si O Si O O O Si O Si Si O Si Si Si Si Si O Si O Si O O O O Hf O Hf O O Hf O O Hf Hf Hf O Hf Hf O Hf O O O O O O O O Hf Hf O O O Hf Hf O Hf O O O O O Hf O O Hf Hf O O O Hf O O O O O Hf O O O Hf Hf O O O O Hf Hf Hf O O O O O O Ta O Ta Ta O Sc O Ta O Ta O Sc O O O O O Ta O O O O O O", "tags": "11101100101010010100111100111001100011101110011100100000011110100000011022212222111112112111122221212221221222112112221111211121112221221121212111111111111111111111111111", "positions_angstrom": [[9.828, 7.264, 11.316], [0.132, 4.192, 11.535], [9.61, 7.634, 9.758], [8.092, 8.083, 7.544], [0.103, 2.437, 8.839], [8.408, 7.676, 12.023], [3.524, 4.917, 7.569], [3.116, 3.634, 6.625], [1.932, 9.411, 10.289], [4.098, 6.416, 5.078], [5.761, 1.386, 11.878], [0.769, 2.7, 5.648], [1.861, 8.894, 11.833], [2.774, 8.664, 6.047], [2.64, 6.227, 7.21], [7.675, 1.652, 9.507], [5.498, 5.743, 5.71], [0.261, 3.472, 10.092], [1.29, 6.825, 5.122], [4.812, 10.078, 5.641], [4.316, 8.522, 9.869], [4.435, 4.692, 10.273], [10.281, 5.738, 11.397], [3.677, 0.641, 10.55], [6.309, 0.128, 5.836], [5.06, 5.32, 7.216], [5.836, 8.479, 11.919], [4.457, 6.074, 11.13], [3.292, 4.68, 9.138], [6.863, 2.955, 7.279], [2.055, 2.389, 6.604], [5.232, 1.987, 9.133], [3.506, 2.49, 14.061], [10.346, 6.828, 7.463], [1.585, 2.335, 8.163], [8.13, 5.674, 8.557], [1.481, 4.129, 12.488], [8.682, 0.663, 10.293], [9.101, 0.941, 11.832], [6.619, 6.899, 5.654], [9.512, 1.944, 13.03], [9.465, 3.449, 12.38], [6.79, 7.27, 9.97], [3.594, 10.123, 8.077], [2.75, 7.057, 5.816], [7.666, 5.124, 11.207], [5.856, 4.7, 9.515], [7.884, 9.722, 10.397], [6.418, 1.572, 5.076], [9.166, 7.465, 5.222], [10.052, 0.987, 9.408], [3.431, 10.082, 6.47], [10.021, 4.987, 5.711], [7.791, 7.989, 5.936], [2.642, 0.963, 6.106], [6.151, 4.342, 5.102], [6.517, 0.387, 7.421], [4.513, 7.695, 11.249], [0.484, 8.11, 12.002], [3.378, 9.835, 9.64], [4.785, 1.824, 10.692], [9.66, 3.036, 7.632], [7.108, 5.653, 9.814], [9.029, 7.041, 8.383], [10.364, 6.546, 5.852], [6.956, 3.012, 5.646], [6.589, 1.735, 8.306], [8.534, 3.008, 5.249], [9.867, 3.431, 6.057], [6.466, 3.399, 13.754], [7.261, 8.381, 11.079], [7.341, 9.453, 5.383], [6.253, 7.641, 23.431], [8.646, 9.39, 21.423], [3.446, 0.64, 23.378], [5.866, 4.154, 18.156], [5.924, 2.391, 21.62], [10.062, 0.637, 21.909], [6.253, 0.641, 23.431], [3.396, 9.392, 21.421], [7.655, 3.0, 15.698], [9.951, 9.246, 17.933], [7.267, 2.525, 17.658], [3.194, 2.283, 19.209], [7.149, 5.122, 13.126], [7.397, 9.39, 23.008], [9.449, 6.58, 17.708], [8.536, 2.355, 19.294], [4.811, 7.641, 21.904], [2.031, 0.516, 19.098], [3.306, 9.395, 19.24], [0.582, 1.771, 13.529], [9.206, 4.311, 16.751], [5.924, 5.89, 21.619], [3.395, 2.392, 21.422], [1.004, 0.637, 23.434], [3.395, 5.894, 21.422], [7.38, 9.522, 14.409], [8.694, 4.142, 23.383], [8.485, 5.881, 19.397], [2.149, 5.888, 23.009], [6.253, 4.142, 23.432], [0.674, 9.389, 21.621], [4.791, 9.387, 17.79], [7.398, 5.89, 23.009], [2.148, 2.388, 23.009], [7.292, 4.097, 19.635], [7.398, 2.39, 23.009], [1.003, 4.139, 23.437], [3.444, 4.14, 23.377], [4.52, 7.629, 19.749], [2.008, 7.58, 19.648], [8.645, 2.392, 21.424], [5.782, 7.597, 18.079], [6.569, 4.609, 16.124], [3.445, 7.641, 23.38], [10.061, 7.638, 21.909], [4.812, 4.142, 21.905], [9.739, 0.655, 19.83], [4.663, 10.28, 14.071], [6.19, 1.519, 15.64], [3.104, 5.785, 19.294], [0.673, 5.888, 21.622], [4.534, 5.89, 17.866], [7.087, 5.899, 17.978], [9.905, 7.555, 19.849], [0.673, 2.389, 21.624], [5.368, 1.73, 13.859], [9.992, -0.001, 15.748], [7.306, 7.868, 19.39], [1.005, 7.638, 23.434], [2.15, 9.387, 23.008], [10.061, 4.138, 21.91], [7.223, 0.729, 19.446], [8.694, 7.641, 23.384], [8.694, 0.639, 23.382], [4.481, 0.616, 19.735], [8.443, 9.6, 19.316], [4.813, 0.642, 21.906], [0.834, 0.432, 17.363], [5.923, 9.391, 21.618], [4.474, 4.17, 19.777], [8.645, 5.892, 21.424], [9.876, 4.217, 19.466], [4.235, 3.328, 11.125], [10.016, 2.152, 17.792], [0.61, 3.826, 17.7], [4.66, 2.468, 17.856], [2.99, 9.732, 14.637], [8.224, 6.034, 16.232], [1.888, 9.918, 13.082], [5.744, 8.236, 14.459], [8.612, 1.906, 14.313], [1.759, 3.109, 14.07], [8.522, 5.201, 14.498], [0.634, 7.622, 18.299], [1.397, 5.879, 17.782], [5.913, 0.775, 17.856], [1.865, 8.951, 17.593], [3.68, 8.128, 15.125], [1.15, 3.903, 15.605], [2.26, 0.384, 15.885], [9.193, 7.586, 15.484], [8.543, 9.339, 15.819], [1.874, 2.402, 17.489], [6.694, 7.52, 16.145], [7.494, 9.843, 17.357], [5.934, 6.498, 13.591], [3.206, 8.016, 12.152], [1.967, 4.024, 19.251]]}, "run_times": ["melt and quench of 2 cells with the learned potential PET-MAD, 64 runs (170 atoms): 2,195 to 5,505 s each on 4 vCPUs (AMD EPYC, Intel Xeon).", "r²SCAN relaxation, 126 runs (170 atoms): 146 to 971 s each on 16 vCPUs (AMD EPYC, Intel Xeon).", "HSE06 single point, 4 runs (170 atoms): 446 to 531 s each on 16 vCPUs (AMD EPYC)."]}